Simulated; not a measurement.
{"formula": "Sm2(SeO3)3", "space_group": "P-1", "property": "band gap", "method": {"name": "HSE06, without phonons or spin–orbit coupling", "program": "our DFT code"}, "notes": ["HSE06's band edges were sought on its k-mesh, at points where the ground state's bands lie at or near their edges, and where its own levels pointed to a narrower gap. So a place that symmetry doesn't fix is usually taken from those bands, and is only rough.", "Real 4f levels can lie within the gap, and absorb light below it.", "Coordinates of k are in the reciprocal axes of the conventional cell.", "The remaining notes are on the crystal's structure and ground state.", "Sm is calculated as trivalent, with its 4f electrons held in the core, so their moment and levels are left out. Its PAW file is pslibrary's, regenerated with an added f projector that was set by agreement with VASP.", "Sm's empty 4f level may really lie below the conduction band, and narrow the gap."], "values": {"band_gap_eV": 5.3, "gap_type": "indirect", "valence_top_at": "near k = (0.2, −0.2, 0.3)", "conduction_bottom_at": "near k = (0.17, 0.52, 0.25)", "least_direct_gap_eV": 5.34, "least_direct_gap_at": "near k = (0.15, 0.62, 0.28)"}, "structure": {"cell": {"a": 6.991, "b": 7.946, "c": 9.102, "alpha": 69.93, "beta": 75.75, "gamma": 63.93}, "sites": [["Sm", "2i", 0.127, 0.3507, 0.3228], ["Sm", "2i", 0.2726, 0.6883, 0.8704], ["Se", "2i", 0.0475, 0.8243, 0.2543], ["Se", "2i", 0.3111, 0.2345, 0.9641], ["Se", "2i", 0.3705, 0.7812, 0.4879], ["O", "2i", 0.0388, 0.3333, 0.5935], ["O", "2i", 0.1087, 0.2182, 0.1074], ["O", "2i", 0.1399, 0.7895, 0.6146], ["O", "2i", 0.1736, 0.0196, 0.8364], ["O", "2i", 0.178, 0.6629, 0.1427], ["O", "2i", 0.1999, 0.4376, 0.8209], ["O", "2i", 0.3322, 0.0135, 0.4145], ["O", "2i", 0.4023, 0.3439, 0.0529], ["O", "2i", 0.469, 0.3148, 0.3609]], "relaxed_in": "r²SCAN", "starting_structure": "a calculated one from the Materials Project"}, "ground_state": {"method": "r²SCAN", "program": "our DFT code", "energy_above_hull_meV_per_atom": 0, "band_gap_eV": 4.33, "magnetic_order_without_4f_moments": "none"}, "notes_on_the_results": {"notes": ["At their nearest, the two edges' k-points lie 0.24 Å⁻¹ apart."], "on_the_method": {"known_error": "In our tests on crystals other than halides to which it gave 4 to 6 eV, HSE06 missed 14 measured band gaps by 0.4 eV on average, nearly always too narrow, and 28 edges of absorption by as much, either way."}}, "run_times": {"this_property": ["Our DFT code, HSE06 single point with band energies (28 atoms, 18 k-points, bands at 9 k-points): 7.2 min on 16 vCPUs (AMD EPYC)."]}}